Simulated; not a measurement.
{"formula": "Ba2La3Cr3Ti2O15", "space_group": "Cmmm", "property": "band gap and magnetic moments under pressure", "method": {"name": "r²SCAN+U (U = 1 eV on Cr and 1.4 eV on Ti), from cells of slightly less and more volume with the shape and atoms relaxed, at 0 K", "program": "dft", "known_error": "In our tests of r²SCAN on nine mostly stiff crystals without moments, the gap's dE/d ln V was on average 1.0 eV from the measured one and its dE/dP 7 meV per GPa, though a soft crystal's error per GPa can be many times that, and those tests say nothing of a magnet's slopes."}, "notes": ["The remaining notes are on the crystal's structure and ground state.", "In our tests on oxides, the gap in r²SCAN with a U missed measured ones by 0.5 eV on average, and was about as often too wide as too narrow.", "r²SCAN+U can choose the wrong magnetic order, or give one to a crystal that really has none."], "caution": "Some of these results are doubtful; see the notes after them.", "structure": {"cell": {"a": 5.577, "b": 27.626, "c": 3.926}, "sites": [["Ba", "4i", 0, 0.1979, 0], ["La", "2a", 0, 0, 0], ["La", "4i", 0, 0.403, 0], ["Cr", "2c", 0.5, 0, 0.5], ["Cr", "4j", 0, 0.0983, 0.5], ["Ti", "4j", 0, 0.3018, 0.5], ["O", "2b", 0.5, 0, 0], ["O", "4f", 0.25, 0.25, 0.5], ["O", "4i", 0, 0.095, 0], ["O", "4i", 0, 0.3038, 0], ["O", "8q", 0.2366, 0.3532, 0.5], ["O", "8q", 0.2494, 0.4508, 0.5]], "relaxed_in": "r²SCAN+U (U = 1 eV on Cr and 1.4 eV on Ti)", "starting_structure": "a calculated one from the Materials Project"}, "values": {"gap_slope_with_pressure_meV_per_GPa": -9.6, "gap_slope_with_log_volume_eV": 1.83, "least_direct_gap_slope_with_log_volume_eV": 1.85, "log_moment_slope_with_log_volume": 0.22, "hydrostatic_bulk_modulus_GPa": 191}, "ground_state": {"method": "r²SCAN+U", "program": "dft", "energy_above_hull_meV_per_atom": 22, "band_gap_eV": 1.81, "magnetic_order": "antiferromagnetic"}, "notes_on_the_results": {"notes": ["With 2% less and more volume (steps of 0.02 in ln V), and the shape and atoms relaxed, in the same magnetic order, the pressure changes by +3.98 and −3.65 GPa, which is a bulk modulus of 191 GPa. Each 1% of volume changes a by 0.34%, b by 0.32% and c by 0.34%.", "The r²SCAN+U gap changes by −36 meV when squeezed and by +37 meV when stretched, so dE/d ln V is 1.83 eV and dE/dP is −9.6 meV per GPa.", "The gap stays direct, so the least direct gap has nearly the same slope.", "The integral of the spin density's size, which is 0.36 μB per atom, changes by −0.43% when squeezed and by +0.43% when stretched, so d ln m/d ln V is 0.22.", "Its elastic constants didn't settle whether the structure is mechanically stable, and these results are for it with its symmetry kept."]}, "run_times": {"this_property": ["r²SCAN+U relaxation in a fixed cell, 6 runs (50 atoms, 60 k-points, spin-polarised): from 35 s (4 steps) to 99 s (6 steps) on 16 vCPUs (AMD EPYC), summing to 7.3 min.", "r²SCAN+U single point with band energies, 3 runs (50 atoms, 60 k-points, bands at 24 k-points, spin-polarised): 45 to 54 s each on 16 vCPUs, summing to 2.5 min.", "Together these used 2.6 vCPU-hours."]}}